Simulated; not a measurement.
{"formula": "Cu2InBSe4", "space_group": "I-4", "property": "point defect", "of": {"defect": "Se on B's site"}, "method": {"name": "r²SCAN supercell at one k-point, searched from several starting structures in PBEsol, corrected for its size, and set against HSE06's band edges", "program": "VASP 6.6.1, with our DFT code for the band edges and the permittivity, and pydefect 0.10.1 for the correction"}, "notes": ["Only the nearest neighbours are listed, so longer bonds may be left out.", "The remaining notes are on the crystal's structure and ground state.", "r²SCAN puts Cu's and Ag's filled d levels too high, so such a compound's gap is typically 0.6 to 1.1 eV too narrow, and can close."], "caution": "Some of these results are doubtful; see the notes after them.", "structure": {"cell": {"a": 5.515, "c": 10.827}, "sites": [["Cu", "2a", 0, 0, 0], ["Cu", "2c", 0, 0.5, 0.25], ["In", "2b", 0, 0, 0.5], ["B", "2d", 0, 0.5, 0.75], ["Se", "8g", 0.2059, 0.2615, 0.8579]], "relaxed_in": "r²SCAN", "starting_structure": "a calculated one from the Open Quantum Materials Database"}, "values": {"host_band_gap_eV": 1.72, "stable_charges": null, "transition_levels": [{"charges": "+1/0", "above_valence_band_eV": null, "below_conduction_band_eV": null}, {"charges": "0/-1", "above_valence_band_eV": null, "below_conduction_band_eV": null}, {"charges": "-1/-2", "above_valence_band_eV": null, "below_conduction_band_eV": null}, {"charges": "-2/-3", "above_valence_band_eV": null, "below_conduction_band_eV": null}], "formation_energy_with_fermi_level_at_valence_band_top_eV": {"+1": null, "0": null, "-1": null, "-2": null, "-3": 5.4}, "formation_energy_with_fermi_level_in_mid_gap_eV": null, "growth_for_these_energies": {"favours_the_defect": "most", "chemical_potentials_from_elements_at_0_K_eV": {"Se": -0.11, "B": -0.37}, "in_equilibrium_with": ["the phases into which the crystal would decompose, in its place", "solid BSe from our own calculations", "solid BSe₂ from the Materials Project"]}, "opposite_growth": {"chemical_potentials_from_elements_at_0_K_eV": {"Se": -0.31, "B": -0.16}, "in_equilibrium_with": ["the phases into which the crystal would decompose, in its place", "solid BSe from our own calculations", "solid B₇Se₃ from our own calculations"], "adds_to_formation_energy_eV": 0.41}, "unpaired_electrons": {"+1": 0, "0": 1, "-1": 0, "-2": 1, "-3": 0}}, "ground_state": {"method": "r²SCAN", "program": "our DFT code", "energy_above_hull_meV_per_atom": 51, "magnetic_order": "none"}, "notes_on_the_results": {"notes": ["Charges from +3 to −3 were calculated, in a supercell of 48 atoms whose images lie 10.3 Å apart. There, at one mean-value k-point, away from Γ, VASP relaxed 26 defect structures with PBEsol, and then, with r²SCAN, the best at each charge that the defect held. A relaxation stops, often at its first step in the second functional, once it is predicted to gain under 4 meV more in the first or 8 meV in the second, and that gain is counted. One that runs out of steps may have up to 50 meV left. The size correction (after Kumagai and Oba) uses a static permittivity of 11.8.", "Aligned by the mean electrostatic potential, HSE06's valence-band top lies 0.55 eV below r²SCAN's, and its conduction-band bottom 0.18 eV above r²SCAN's, whose gap is 0.98 eV with the supercell's settings. Unless it is said below, a deep level stays put while those edges move, so its depth changes by that edge's shift.", "At a charge of +1, it has 4 Se at 2.55 to 2.59 Å, where B had 4 Se at 2.09 Å. At a charge of 0, with one unpaired electron and 52% of the atoms' spin on two Se and two Cu, it has 3 Se at 2.49 to 2.58 Å, where B had 4 Se at 2.09 Å (of which 1 Se is now 3.14 Å away), and lies 0.9 Å off the site. At a charge of −1, it has 1 Cu at 2.49 Å, 2 Se at 2.58 to 2.64 Å and 1 In at 2.67 Å, where B had 4 Se at 2.09 Å (of which 2 Se are now 3.22 to 3.30 Å away), and lies 1.5 Å off the site, and one Se atom has moved 1.6 Å away from the defect's site. At a charge of −2, with one unpaired electron and 54% of the atoms' spin on two Cu and two Se, it has 1 Cu at 2.47 Å, 2 Se at 2.60 to 2.66 Å and 1 In at 2.68 Å, where B had 4 Se at 2.09 Å (of which 2 Se are now 3.21 to 3.34 Å away), and lies 1.5 Å off the site, and one Se atom has moved 1.6 Å away from the defect's site. At a charge of −3, it has 1 Cu at 2.46 Å, 1 In at 2.65 Å and 2 Se at 2.66 Å, where B had 4 Se at 2.09 Å (of which 2 Se are now 3.27 to 3.43 Å away), and lies 1.7 Å off the site, and one Se atom has moved 1.7 Å away from the defect's site.", "These energies put the crystal 51 meV per atom above its competing phases of other formulas, so it is taken as level with them, which narrows the chemical potentials' range or fixes them.", "The following capture's numbers are only for information, and aren't settled, since the energy of one of its two charges isn't. At a charge of −1 the defect can capture a hole from the valence-band top, which frees 0.88 eV. The energy that the atoms then give to phonons is uncertain, since before they move the captured carrier may lie partly in a band, so it isn't given, and nor is what follows from it. Any error in HSE06's gap passes into these energies.", "Not every starting structure settled in the search for a distortion that traps a hole at a charge of −1, so a lower state at a charge of 0 may have been missed.", "This method gives each carrier all of its band edge's move from r²SCAN to HSE06, or none of it, though a carrier may really take a part. Carriers that several atoms near the defect share are given none, which may leave the calculated state too low at a charge of +1, 0, −1 and −2. So the energy at a charge of +1, 0, −1 or −2 turns on that, and isn't settled. That leaves the list of stable charges, the formation energy in mid-gap and the levels (+1/0), (0/−1), (−1/−2) and (−2/−3) unsettled.", "These numbers aren't settled, and are only for information. The charges that came out stable are +1, 0, −1, −2 and −3. With the Fermi level at the valence-band top, the formation energy came out at 1.35 eV at a charge of +1, 1.84 eV at 0, 2.72 eV at −1 and 3.89 eV at −2. Counted from the valence-band top, the runs put the level (+1/0) at 0.48 eV, the level (0/−1) at 0.88 eV, the level (−1/−2) at 1.17 eV and the level (−2/−3) at 1.51 eV. In mid-gap the formation energy came out at 1.84 eV.", "No growth is in equilibrium with so unstable a crystal. Its own atoms' chemical potentials are on average 0.05 eV higher than those that are used, and one element's may be many times that, which would shift the formation energies, but not the levels. The supercell's shape and volume were held, and the strain around this Se reaches its images, so the formation energies may be too high or too low."], "on_the_method": {"known_error": "This sort of defect wasn't checked systematically, but donors' levels deeper than 0.1 eV were 0.4 eV from measured ones on average, and anion vacancies' 0.6 eV; formation energies were 0.5 eV off for Schottky and Frenkel pairs, nearly all in halides, and a like calculation of neutral oxygen vacancies was 0.8 eV off."}}, "run_times": {"this_property": ["Our DFT code, r²SCAN single point (8 atoms, 4×4×4 k-mesh): 8 s on 4 vCPUs (AMD EPYC).", "Our DFT code, HSE06 single point with band energies (8 atoms, 5×5×5 k-mesh, bands at 2 k-points): 72 s on 16 vCPUs (AMD EPYC).", "Our DFT code, r²SCAN single point with band energies (8 atoms, 128 k-points, bands at 4 k-points): 11 s on 4 vCPUs (AMD EPYC).", "Our DFT code, r²SCAN DFPT Γ-point phonons, permittivity and Born charges with their ground state (8 atoms, 128 k-points, 432-point k-mesh for the density and further k-points of its own for the field's response): 2.2 min on 16 vCPUs (AMD EPYC).", "pydefect, finite-size charge corrections, 27 runs: 2 to 4 s each on 4 vCPUs, summing to 63 s.", "Its runs, timed or not, include those on the perfect crystal, and any on an element, but not those behind its hull of competing phases."]}}